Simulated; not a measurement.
{"material": "LaIr3B2", "space_group": "P6/mmm (191)", "method": "Plane-wave PAW DFT in our DFT code, on a perfect, fully ordered crystal, which may really be disordered, or stable only at another pressure or temperature. The main method, r²SCAN, relaxed it at 0 K within its space group, and searched its primitive cell for a lower electronic or magnetic state. Its Fermi surface is in r²SCAN, PBEsol, LAK (the meta-GGA of Lebeda, Aschebrock and Kümmel), HSE06 and r²SCAN with spin–orbit coupling, all from that structure and any moments, with no further search. Spin–orbit coupling is left out unless it's named. The interpolated bands were cut into sheets at a row of energies, for a thermal mean at 295 K, and Chambers's formula was summed over the electrons' semiclassical orbits on them, without magnetic breakdown. Except in any section on phonons, the scattering isn't calculated. Every state is assumed to have either the same mean free path λ or the same relaxation time, whose size then cancels from the weak-field Hall coefficient.", "definitions": "The Hall tensor R is that of E = (R B) × J, and is negative for electrons. Its mean is a third of its trace. The Hall density is 1/|eR|, from that mean, and counts the carriers only for a single round pocket. ρλ is the resistivity times an equal path, and its mean is that of the mean conductivity. The Hall mobility is the size of the mean R over the mean resistivity, so in an anisotropic metal it mixes directions. It's left out where the anisotropy is extreme, or puts it above the mobility for every choice of axes. The ballistic conductance is per area of the named plane. x lies along a, y in the plane of a and b, and z at right angles to both.", "tests": "Our tests, as shares of a Hall tensor's largest component (or of 0.5e-10 m³/C, if that is more), for assumed scattering: in the main method, finer meshes and sheets moved about 4,000 metals' tensors at 0 K by a median 0.3%, about one in 100 by over 10%, and the worst by 56%. Our own sum over the triangles stands in for the orbits where the usual sheets failed, where ρλ differs over tenfold between directions, or where the tensors at 0 and 295 K lie very far apart. In PBEsol, VASP with BoltzTraP2 repeated 131 cells of up to 8 atoms within a median 2.5% for equal paths and 5% for equal times, though a tenth were over about 20% off, and the worst 73%. The finer settings moved the mean transverse magnetoresistance at 100 T nm by a median 0.3% of itself and up to 20%, where it's over 0.001%. HSE06's k-mesh is twice as coarse as the others', and neither it nor the phonons' meshes were tested.", "lab_check": "Our Hall coefficients missed their lab check, which was fixed beforehand for equal paths. In 15 nonmagnetic compounds at room temperature, two of them silicides and none an aluminide, the main method's differed from the measured ones by a median 59%, with one sign wrong, and 5 of 14 elements' signs were wrong too. For equal times the compounds' differed by 57%, with no sign wrong. With the phonons' own scattering they differed by 39%, with no sign wrong, in the 14 that gave a value. Most of the measurements are of films or were read off figures, and three doubtful ones were left out. Other studies of three of our worst misses, which we looked for only afterwards, differ from those used by up to tenfold and lie nearer to ours, so these figures may overstate our errors up to twofold.", "series": ["Crystals in P6/mmm with 2 B, 3 Ir and 1 X in the primitive cell: Hall coefficients", "Crystals in P6/mmm with 2 B, 1 La and 3 X in the primitive cell: Hall coefficients"], "doubts": ["Some of these results are doubtful; see the notes after them."], "with_the_phonons'_scattering": "Its phonons weren't calculated, so its stability is unchecked too.", "Hall_coefficient_at_295_K_for_assumed_scattering_1e-10_m3_C": {"r²SCAN": {"equal_mean_free_paths": {"field along a": 1.6, "field along c": 6.3, "mean": 3.16}, "equal_relaxation_times": {"field along a": 4.51, "field along c": 5.19, "mean": 4.74}}, "PBEsol": {"equal_mean_free_paths": {"field along a": 1.12, "field along c": 6.07, "mean": 2.77}, "equal_relaxation_times": {"field along a": 4.0, "field along c": 5.12, "mean": 4.37}}, "LAK": {"equal_mean_free_paths": {"field along a": 1.58, "field along c": 4.64, "mean": 2.6}, "equal_relaxation_times": {"field along a": 5.41, "field along c": 3.85, "mean": 4.89}}, "HSE06": {"equal_mean_free_paths": {"field along a": 1.58, "field along c": 3.52, "mean": 2.23}, "equal_relaxation_times": {"field along a": 6.86, "field along c": 4.5, "mean": 6.07}}, "r²SCAN with spin–orbit coupling": {"equal_mean_free_paths": {"field along a": 1.92, "field along c": 7.19, "mean": 3.67}, "equal_relaxation_times": {"field along a": 6.36, "field along c": 7.34, "mean": 6.69}}}, "its_mean_for_equal_paths": {"sign": "All 5 methods with a value have it positive, though they share that assumption.", "range_across_methods_1e-10_m3_C": 1.44, "as_percent_of_their_mean_size": 50.0}, "from_that_mean": {"r²SCAN": {"sign": "as of holes", "Hall_density_1e22_per_cm3": 1.97, "Hall_density_per_atom": 0.274, "Hall_mobility_for_each_nm_of_path_cm2_V_s": 1.83}, "PBEsol": {"sign": "as of holes", "Hall_density_1e22_per_cm3": 2.25, "Hall_density_per_atom": 0.313, "Hall_mobility_for_each_nm_of_path_cm2_V_s": 1.73}, "LAK": {"sign": "as of holes", "Hall_density_1e22_per_cm3": 2.4, "Hall_density_per_atom": 0.333, "Hall_mobility_for_each_nm_of_path_cm2_V_s": 1.34}, "HSE06": {"sign": "as of holes", "Hall_density_1e22_per_cm3": 2.8, "Hall_density_per_atom": 0.389, "Hall_mobility_for_each_nm_of_path_cm2_V_s": 0.998}, "r²SCAN with spin–orbit coupling": {"sign": "as of holes", "Hall_density_1e22_per_cm3": 1.7, "Hall_density_per_atom": 0.236, "Hall_mobility_for_each_nm_of_path_cm2_V_s": 2.02}}, "by_band_in_r²SCAN_for_equal_paths": {"about": "The bands near the Fermi level, upwards in energy, but for those with next to no part. Two that a screw axis sticks together on a face of the zone count as one.", "bands": [{"percent_of_the_conductivity": 1.5, "part_of_the_mean_Hall_coefficient_1e-10_m3_C": 0.69}, {"percent_of_the_conductivity": 49.4, "part_of_the_mean_Hall_coefficient_1e-10_m3_C": 7.18}, {"percent_of_the_conductivity": 37.5, "part_of_the_mean_Hall_coefficient_1e-10_m3_C": -3.04}, {"percent_of_the_conductivity": 11.6, "part_of_the_mean_Hall_coefficient_1e-10_m3_C": -1.67}]}, "magnetoresistance": {"about": "The rise of the resistivity in a field, in % and to no finer than 0.001, for equal paths. It depends only on the field times the path. A mean is over fields and currents along x, y and z. These values have no lab check.", "transverse_mean": {"r²SCAN": {"100 T nm": 1.4, "1000 T nm": 51.0}, "PBEsol": {"100 T nm": 1.4, "1000 T nm": 52.0}, "LAK": {"100 T nm": 1.4, "1000 T nm": 53.0}, "HSE06": {"100 T nm": 1.4, "1000 T nm": 56.0}, "r²SCAN with spin–orbit coupling": {"100 T nm": 1.3, "1000 T nm": 48.0}}, "longitudinal_mean": {"r²SCAN": {"100 T nm": 0.47, "1000 T nm": 8.9}, "PBEsol": {"100 T nm": 0.49, "1000 T nm": 9.2}, "LAK": {"100 T nm": 0.45, "1000 T nm": 8.4}, "HSE06": {"100 T nm": 0.38, "1000 T nm": 6.9}, "r²SCAN with spin–orbit coupling": {"100 T nm": 0.5, "1000 T nm": 11.0}}, "in_r²SCAN_at_100_T_nm": {"field along x": {"current along x": 0.59, "current along y": 1.7, "current along z": 1.4}, "field along y": {"current along x": 1.7, "current along y": 0.62, "current along z": 1.5}, "field along z": {"current along x": 1.0, "current along y": 1.0, "current along z": 0.18}}}, "Fermi_surface": {"r²SCAN": {"rho_lambda_1e-16_ohm_m2": {"along a": 23.5, "along c": 11.3, "mean": 17.3}, "mean_speed_1e5_m_s": 5.56, "ballistic_conductance_1e15_S_m2": {"(0001)": 0.555, "(10-10)": 0.351, "(11-20)": 0.351, "(10-11)": 0.513}}, "PBEsol": {"rho_lambda_1e-16_ohm_m2": {"along a": 22.6, "along c": 10.1, "mean": 16.0}, "mean_speed_1e5_m_s": 5.32, "ballistic_conductance_1e15_S_m2": {"(0001)": 0.614, "(10-10)": 0.367, "(11-20)": 0.369, "(10-11)": 0.565}}, "LAK": {"rho_lambda_1e-16_ohm_m2": {"along a": 24.6, "along c": 13.6, "mean": 19.4}, "mean_speed_1e5_m_s": 5.49, "ballistic_conductance_1e15_S_m2": {"(0001)": 0.474, "(10-10)": 0.329, "(11-20)": 0.326, "(10-11)": 0.444}}, "HSE06": {"rho_lambda_1e-16_ohm_m2": {"along a": 27.0, "along c": 16.6, "mean": 22.3}, "mean_speed_1e5_m_s": 6.27, "ballistic_conductance_1e15_S_m2": {"(0001)": 0.4, "(10-10)": 0.297, "(11-20)": 0.293, "(10-11)": 0.377}}, "r²SCAN with spin–orbit coupling": {"rho_lambda_1e-16_ohm_m2": {"along a": 25.8, "along c": 11.4, "mean": 18.2}, "mean_speed_1e5_m_s": 4.95, "ballistic_conductance_1e15_S_m2": {"(0001)": 0.544, "(10-10)": 0.324, "(11-20)": 0.324, "(10-11)": 0.497}}}, "at_0_K": {"Hall_coefficient_1e-10_m3_C": {"r²SCAN": {"equal_mean_free_paths": {"field along a": 1.38, "field along c": 5.76, "mean": 2.84}, "equal_relaxation_times": {"field along a": 4.45, "field along c": 5.21, "mean": 4.71}}}, "largest_change_of_a_component_with_finer_meshes_and_sheets_in_r²SCAN": {"equal_mean_free_paths": {"1e-10_m3_C": 0.007, "percent_of_the_largest_component": 0.1}, "equal_relaxation_times": {"1e-10_m3_C": 0.005, "percent_of_the_largest_component": 0.1}}}, "copper_calculated_likewise": {"Hall_coefficient_at_295_K_1e-10_m3_C": {"with_the_phonons'_scattering": {"r²SCAN": -0.399, "PBEsol": -0.389, "RPBE": -0.477}, "equal_mean_free_paths": {"r²SCAN": -0.357, "PBEsol": -0.358, "LAK": -0.35, "HSE06": -0.375}, "equal_relaxation_times": {"r²SCAN": -0.452, "PBEsol": -0.453, "LAK": -0.444, "HSE06": -0.472}}, "transverse_magnetoresistance_at_100_T_nm_percent": {"r²SCAN": 0.027, "PBEsol": 0.027, "LAK": 0.027, "HSE06": 0.028}}, "structure_in_r²SCAN": {"conventional_cell": {"lengths_A": [5.5652, 5.5652, 3.1064], "angles_deg": [90.0, 90.0, 120.0]}, "primitive_vectors_A": [[5.5652, 0.0, 0.0], [-2.7826, 4.8196, 0.0], [0.0, 0.0, 3.1064]], "fractional_sites": [["La", 0.0, 0.0, 0.0], ["Ir", 0.5, 0.0, 0.5], ["Ir", 0.0, 0.5, 0.5], ["Ir", 0.5, 0.5, 0.5], ["B", 0.3333, 0.6667, 0.0], ["B", 0.6667, 0.3333, 0.0]]}, "notes_on_the_results": {"doubts": ["In r²SCAN its ρλ differs 2.1-fold between directions, so a polycrystal's Hall coefficient can lie far from this mean."]}, "run_times": ["r²SCAN relaxation of the crystal, with a search for lower electronic states, in our DFT code (6 atoms): 154 s on 32 vCPUs (Intel Xeon).", "r²SCAN Fermi sheets at 295 K, with their orbits in a magnetic field, in our DFT code (6 atoms): 297 s on 16 vCPUs (Intel Xeon).", "r²SCAN Fermi sheets at 0 K, with their orbits in a magnetic field, in our DFT code, 2 runs (6 atoms): 28 to 72 s each on 16 vCPUs (Intel Xeon).", "PBEsol Fermi sheets at 295 K, with their orbits in a magnetic field, in our DFT code (6 atoms): 143 s on 16 vCPUs (Intel Xeon).", "LAK Fermi sheets at 295 K, with their orbits in a magnetic field, in our DFT code (6 atoms): 219 s on 16 vCPUs (Intel Xeon).", "HSE06 Fermi sheets at 295 K, with their orbits in a magnetic field, in our DFT code (6 atoms): 209 s on 16 vCPUs (Intel Xeon).", "r²SCAN with spin–orbit coupling Fermi sheets at 295 K, with their orbits in a magnetic field, in our DFT code (6 atoms): 179 s on 16 vCPUs (Intel Xeon)."]}